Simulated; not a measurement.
{"formula": "Zr2NbSi2", "space_group": "P4/mbm", "property": "relaxed structure and formation energy", "method": {"name": "r²SCAN", "program": "dft", "known_error": "On alloys and other crystals with few anions or none in our tests, it missed measured formation enthalpies by 0.05 eV per atom and volumes by 1.5% on average. Its competing phases and elements may have used any of our builds. Put on one zero, their energies agreed within 0.13 meV per atom in nine of ten, but about one magnetic run in fifty ended in another state."}, "notes": ["A learned potential took the relaxation's first steps, and DFT finished it. No distortion of lower symmetry was looked for, except any that an order of spins or orbitals brings, so the crystal may be unstable against one.", "The hull is built from a list of measured and predicted phases of these elements, in the same method. Most of those were relaxed by a learned potential and then loosely by DFT, which in a few left the potential's cell as it was.", "In our tests the cohesive energies of 22 transition metals missed by 0.4 eV per atom on average, and a compound carries its elements' errors in proportion.", "The states at the Fermi level are averaged over about 0.1 eV.", "The formation energy is relative to ω-Zr (lower in r²SCAN than its usual form), bcc Nb and diamond Si.", "Our list of phases has no other structure of this formula, so none was compared."], "structure": {"cell": {"a": 6.882, "c": 3.748}, "sites": [["Zr", "4g", 0.1756, 0.6756, 0], ["Nb", "2b", 0, 0, 0.5], ["Si", "4h", 0.3756, 0.8756, 0.5]], "relaxed_in": "r²SCAN", "before_relaxation": {"source": "a calculated one from the Open Quantum Materials Database", "space_group": "P4/mbm", "cell": {"a": 6.897, "c": 3.753}, "sites": [["Zr", "4g", 0.1754, 0.6754, 0], ["Nb", "2b", 0, 0, 0.5], ["Si", "4h", 0.3752, 0.8752, 0.5]]}}, "values": {"formation_energy_eV_per_atom": -0.91, "energy_above_hull_meV_per_atom": 0, "cohesive_energy_eV_per_atom": 6.34, "band_gap_eV": 0.0, "states_at_fermi_level_per_eV_per_atom": 0.36, "unenhanced_sommerfeld_coefficient_mJ_per_K2_per_mol_of_atoms": 0.85, "density_g_per_cm3": 6.2, "volume_Å3_per_atom": 17.75, "magnetic_order": "none", "dimensions_of_bonding": 3, "is_polar": false, "nearest_neighbours_Å": {"Si–Si": 2.42, "Zr–Si": 2.7, "Nb–Si": 2.72}, "neighbours": {"Zr": "6 Si (2 at 2.70 and 4 at 2.81 Å), 4 Nb at 3.16 Å and 5 Zr (1 at 3.42 and 4 at 3.59 Å)", "Nb": "4 Si at 2.72 Å and 8 Zr at 3.16 Å [distorted cuboctahedron]", "Si": "1 Si at 2.42 Å, 6 Zr (2 at 2.70 and 4 at 2.81 Å) and 2 Nb at 2.72 Å"}, "shortest_distances_of_other_pairs_Å": {"Nb–Nb": 3.75}, "lowest_mixture_of_other_formulas": [{"formula": "Zr3Si2", "space_group": "P4/mbm", "share_of_atoms": 0.4, "formation_energy_eV_per_atom": -0.928, "structure_is_from": "the Materials Project"}, {"formula": "Zr2Nb3Si4", "space_group": "P2_1/c", "share_of_atoms": 0.36, "formation_energy_eV_per_atom": -0.923, "structure_is_from": "Alexandria"}, {"formula": "ZrNbSi", "space_group": "Pnma", "share_of_atoms": 0.24, "formation_energy_eV_per_atom": -0.809, "structure_is_from": "OQMD"}], "energy_above_that_mixture_meV_per_atom": -12}, "notes_on_the_results": {"notes": ["The relaxed crystal is itself among the listed phases, one from OQMD.", "No lower state came from starting with parallel or opposed spins."]}, "run_times": {"relaxation_and_ground_state": ["The learned potential PET-MAD, first guess at the structure, which DFT may not use (10 atoms): 10 s on 4 vCPUs (Intel Xeon).", "r²SCAN single point, 10 runs: from 9 s (10 atoms, 48 k-points, spin-polarised) to 27 s (20 atoms, 96 k-points, spin-polarised, light settings) on 4 vCPUs (AMD EPYC), summing to 2.6 min.", "r²SCAN single point, 2 runs (20 atoms, spin-polarised, light settings): 10 s (90 k-points) and 12 s (96 k-points) on 16 vCPUs (AMD EPYC).", "r²SCAN relaxation (10 atoms, 216 k-points, 5 steps): 19 s on 4 vCPUs (AMD EPYC).", "r²SCAN relaxation (10 atoms, 450 k-points, 5 steps): 9 s on 16 vCPUs (AMD EPYC).", "r²SCAN single point with band energies (10 atoms, 224 k-points, bands at 138 k-points): 6 s on 16 vCPUs (AMD EPYC).", "Together these used 22 vCPU-minutes."]}}